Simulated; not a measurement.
{"formula": "HfMo2Al2", "space_group": "P4/mbm", "property": "Bader charges", "method": {"name": "r²SCAN, with Bader's analysis of the density", "program": "our DFT code", "known_error": "In our tests on over 100 crystals, our DFT code's and VASP's mean charges of an element differed by 0.01 e in the median, and by about 0.3 e at most, in perchlorates, where our DFT code's match a calculation with all the electrons."}, "notes": ["A Bader charge is not an oxidation state: in a salt it's usually smaller, and in an alloy it also counts how the atoms share the space.", "Our own script averages the atoms' charges, and gives any maximum of the density on a bond between two like atoms of a non-metal or metalloid to those atoms.", "Electrons between the atoms, as in an electride, count as an atom's unless the density has a maximum there.", "The values leave out spin–orbit coupling."], "caution": "Some of these results are doubtful; see the notes after them.", "structure": {"cell": {"a": 6.941, "c": 3.396}, "sites": [["Hf", "2a", 0, 0, 0], ["Mo", "4h", 0.1732, 0.6732, 0.5], ["Al", "4g", 0.3751, 0.8751, 0]], "relaxed_in": "r²SCAN", "starting_structure": "a calculated one from the Alexandria database"}, "values": {"mean_charges_e": {"Hf": 1.25, "Mo": -1.24, "Al": null}, "mean_basin_volumes_Å3": {"Hf": 15.1, "Mo": 22.8, "Al": 10.2}, "electrons_outside_the_atoms_per_formula_unit": null}, "ground_state": {"method": "r²SCAN", "program": "our DFT code", "energy_above_hull_meV_per_atom": 84, "magnetic_order": "none"}, "notes_on_the_results": {"notes": ["The density has maxima away from the nuclei, whose 0.25 electrons per formula unit belong to no atom.", "Some are so faint that a small change of the density could remove them. Al has +0.75 e with them and about +0.62 without, so its charge is not settled."]}, "run_times": {"this_property": ["Our DFT code, r²SCAN single point with Bader charges (10 atoms, 500 k-points): 50 s on 4 vCPUs (AMD EPYC)."]}}